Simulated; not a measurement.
{"formula": "Sr2Ca3Zn4", "space_group": "P2_1/c", "property": "plasma frequency and Fermi velocity", "method": {"name": "r²SCAN", "program": "The DFT code and BoltzTraP2 26.3.1", "known_error": "In our tests on 28 metals, its plasma frequencies missed the measured ones by 13% in the median and were mostly too high, most of all in the magnets Fe and FeSn, at 1.7 and 2.6 times the measured."}, "notes": ["BoltzTraP2 interpolated the bands from 6205 irreducible k-points. The sums over the Fermi surface are at 300 K, without spin–orbit coupling. The plasma frequency is Drude's, unscreened. All electrons are taken to have one mean free path λ, which isn't calculated. Correlations that make electrons heavier are left out."], "values": {"plasma_frequency_eV": 2.52, "rms_fermi_velocity_1e5_m_per_s": 2.79, "resistivity_times_mean_free_path_1e-16_ohm_m2": 23.7, "lowest_plasma_frequency_eV": 2.3, "highest_plasma_frequency_eV": 2.7, "resistivity_times_mean_free_path_along_best_axis_1e-16_ohm_m2": 20.0, "resistivity_times_mean_free_path_along_worst_axis_1e-16_ohm_m2": 27.9}, "structure": {"cell": {"a": 8.428, "b": 8.246, "c": 8.138, "beta": 105.96}, "sites": [["Sr", "4e", 0.3061, 0.173, 0.418], ["Ca", "2a", 0, 0, 0], ["Ca", "4e", 0.2586, 0.6793, 0.2493], ["Zn", "4e", -0.0007, 0.1106, 0.6105], ["Zn", "4e", 0.4191, 0.5308, 0.6077]], "relaxed_in": "r²SCAN", "starting_structure": "a calculated one from the Alexandria database"}, "ground_state": {"method": "r²SCAN", "program": "dft", "energy_above_hull_meV_per_atom": 26, "magnetic_order": "none"}, "notes_on_the_results": {"notes": ["The plasma frequency is 2.70 eV at 2° from c, 2.52 along b and 2.30 at 2° from the normal to the bc plane, with a root mean square of 2.52. On their own k-mesh, these sums have 0.94 states per eV and atom at the Fermi level.", "The resistivity times λ is 20.0 × 10⁻¹⁶ Ω m² at 2° from c, 24.7 along b and 27.9 at 2° from the normal to the bc plane, with a harmonic mean of 23.7."]}, "run_times": {"this_property": ["r²SCAN single point with band energies, 15 runs (18 atoms, 90 k-points): from 20 s (bands at 48 k-points) to 2.9 min (bands at 1,551 k-points) on 16 vCPUs (AMD EPYC), summing to 21 min.", "BoltzTraP2, band interpolation and Boltzmann transport, 5 runs (18 atoms): from 4 s (11 bands, 48 irreducible k-points) to 29 s (12 bands, 2,172 irreducible k-points) on 4 vCPUs (AMD EPYC), summing to 47 s.", "BoltzTraP2, band interpolation and Boltzmann transport (18 atoms, 12 bands, 6,205 irreducible k-points): 90 s on 32 vCPUs (AMD EPYC).", "Together these used 6.6 vCPU-hours."]}}